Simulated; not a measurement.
{"formula": "Sr3Mg4In4", "space_group": "Immm", "property": "optical response and colour of a metal", "method": {"name": "r²SCAN", "program": "dft", "known_error": "In our tests on 21 metals, its reflectance near 633 nm missed the measured one by 4 percentage points in the median, but by 19 to 28 in copper, TiN and AuAl₂, and in an earlier test by 38 in VN."}, "notes": ["The spectrum is that of independent particles, without local fields or spin–orbit coupling. The free electrons' damping isn't calculated, but taken as 0.1 eV. The transitions between bands are smeared by 0.1 eV, and their lifetimes, which would smooth peaks and dips, are left out.", "A reflectance is a flat surface's at normal incidence, and the colour is that of its mirror reflection in daylight. They and ε are means over polarisations. The film is free-standing and has that mean ε, and the sunlight is AM1.5G. The sphere is far smaller than the wavelength, and a value for a range is a mean over photon energy.", "The lowest plasmon is taken as the first energy at which ε₁ rises through zero with an ε₂ under 2, or under 5 if that zero is sharp. The strongest peak of energy loss can lie far higher. Over 8 eV ε₁ often grazes zero, so the plasmon can be many eV wide, and another zero could have counted. Its energy hasn't been tested against measurement."], "structure": {"cell": {"a": 4.87, "b": 8.136, "c": 16.284}, "sites": [["Sr", "2a", 0, 0, 0], ["Sr", "4j", 0.5, 0, 0.3747], ["Mg", "8l", 0, 0.3096, 0.3272], ["In", "4h", 0, 0.1829, 0.5], ["In", "4i", 0, 0, 0.2193]], "relaxed_in": "r²SCAN", "starting_structure": "a calculated one from the Alexandria database"}, "values": {"unscreened_plasma_energy_of_free_electrons_eV": 3.41, "least_unscreened_plasma_energy_over_polarisations_eV": 2.93, "polarisation_of_plasmon_and_onset": "along a", "lowest_plasmon_eV": 10.93, "interband_onset_eV": null, "reflectance_percent": {"450 nm": 65, "550 nm": 66, "633 nm": 59, "650 nm": 58}, "permittivity_at_633_nm": {"ε1": 1.4, "ε2": 29}, "interband_ε2": {"0.5 eV": 47, "0.75 eV": 28, "1 eV": 20, "1.25 eV": 13, "1.5 eV": 20, "2 eV": 29, "3 eV": 8.5, "5 eV": 3.4}, "colour_CIELAB": {"L*": 84, "a*": -4, "b*": 0, "C*": 4}, "sunlight_absorbed_by_an_opaque_piece_percent": 40, "daylight_through_a_10_nm_film_percent": 18, "width_of_hyperbolic_range_eV": 0.0, "absorption_of_a_small_sphere_in_water_um2_per_um3": {"400 to 700 nm": 16, "700 to 1350 nm": 6.4}, "mean_interband_ε2_from_800_to_2500_nm": 23}, "ground_state": {"method": "r²SCAN", "program": "dft", "energy_above_hull_meV_per_atom": 13, "magnetic_order": "none"}, "notes_on_the_results": {"notes": ["The free electrons' plasma energy is 3.41 eV (4.0 along a, 3.2 along b and 2.9 along c). The plasmon is given for light polarised along a, where the crystal conducts best. That polarisation's ε₁ first rises through zero at 1.24 eV, but with an ε₂ of 12 that is too damped to count as a plasmon. The lowest zero that is sharp, or has little loss, is the plasmon at 10.93 eV.", "Up to 8 eV, the mean ε₂ of the transitions between bands has a local peak of 29 at 2.0 eV. For light polarised along a, the ε₂ of the transitions between bands is already over 1 at 0.3 eV, the lowest energy that is looked at, so no onset is given. A clear window, in which it stays under 1 just above the plasmon, is looked for only where the plasmon lies under 5 eV.", "At 633 nm, by axis, ε is 5.9 + 23i along a, 4.0 + 42i along b and −5.6 + 22i along c. Depending on the polarisation, it reflects 53% along a, 63% along b and 60% along c, a contrast of 11 points by the unrounded values.", "Between 0.5 and 5 eV, a small sphere of it in water absorbs with its most prominent peak at 1.24 eV, where its cross-section for each volume is 9.0 μm² per μm³ and ε is −0.27 + 12i for the polarisation that absorbs most. By 5 eV that cross-section has risen further, to 155. The sphere's plasmon needs ε₁ near −3.5 and a small ε₂.", "From 1.75 eV to 2.07 eV, ε₁ is negative for one polarisation and positive for another, and that is the widest of several such stretches. But to count as hyperbolic it has to be larger in size than ε₂ in both, and no such range is 0.05 eV wide. Within that stretch it comes nearest at 1.96 eV, where ε is 5.9 + 23i along a, 3.9 + 42i along b and −5.6 + 22i along c."]}, "run_times": {"this_property": ["r²SCAN single point with independent-particle optics (11 atoms, 192 k-points, 103 empty bands): 47 min on 4 vCPUs (AMD EPYC)."]}}